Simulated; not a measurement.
{"formula": "Ac2Ta2O7Cl2", "space_group": "C2/m", "property": "relaxed structure and formation energy", "method": {"name": "r²SCAN", "program": "dft", "known_error": "On oxides and halides in our tests, it missed measured formation enthalpies by 0.07 eV per atom and volumes by 1% on average."}, "notes": ["A learned potential took the relaxation's first steps, and DFT finished it. No distortion of lower symmetry was looked for, except any that an order of spins or orbitals brings, so the crystal may be unstable against one.", "The values with spin–orbit coupling rest on a further run, with no atom moved. All the others leave it out.", "The hull is built from a list of measured and predicted phases of these elements, in the same method. Most of those were relaxed by a learned potential and then loosely by DFT, which in a few left the potential's cell as it was.", "In our tests the cohesive energies of 22 transition metals missed by 0.4 eV per atom on average, and a compound carries its elements' errors in proportion.", "A label such as O1 counts that element's sites, in the structure's order.", "The formation energy is relative to fcc Ac, bcc Ta, O₂ molecules and Cl₂ molecules.", "Our list of phases has no other structure of this formula, so none was compared.", "Actinium has no stable isotope, so this crystal is radioactive.", "In a wide-gap oxide of Ti, V, Nb, Ta, Mo or W, the gap in r²SCAN is typically 0 to 15% below the measured edge of absorption, by our tests."], "structure": {"cell": {"a": 15.77, "b": 4.001, "c": 7.088, "beta": 112.62}, "sites": [["Ac", "4i", 0.3134, 0, 0.3344], ["Ta", "4i", 0.0328, 0, 0.29], ["O", "2a", 0, 0, 0], ["O", "4i", 0.0768, 0, 0.649], ["O", "4i", 0.1667, 0, 0.4185], ["O", "4i", 0.4611, 0, 0.6776], ["Cl", "4i", 0.3244, 0, 0.9272]], "relaxed_in": "r²SCAN", "before_relaxation": {"source": "a guess, made by putting other elements into another crystal's structure, and relaxing or resizing it with learned potentials", "space_group": "C2/m", "cell": {"a": 15.772, "b": 3.975, "c": 7.078, "beta": 112.59}, "sites": [["Ac", "4i", 0.3121, 0, 0.3371], ["Ta", "4i", 0.0322, 0, 0.2904], ["O", "2a", 0, 0, 0], ["O", "4i", 0.0779, 0, 0.6522], ["O", "4i", 0.1669, 0, 0.4188], ["O", "4i", 0.4596, 0, 0.6735], ["Cl", "4i", 0.3255, 0, 0.9283]]}}, "values": {"formation_energy_eV_per_atom": -3.31, "energy_above_hull_meV_per_atom": 23, "cohesive_energy_eV_per_atom": 6.81, "band_gap_eV": 3.42, "gap_is_direct": false, "least_direct_gap_eV": 3.57, "density_g_per_cm3": 8.04, "volume_Å3_per_atom": 15.88, "magnetic_order": "none", "formation_energy_with_spin_orbit_eV_per_atom": -3.305, "band_gap_with_spin_orbit_eV": 3.36, "least_direct_gap_with_spin_orbit_eV": 3.51, "dimensions_of_bonding": 3, "is_polar": false, "nearest_neighbours_Å": {"Ta–O": 1.92, "Ac–O": 2.6, "Ac–Cl": 2.96}, "neighbours": {"Ac": "6 O (3 at 2.60, 2 at 2.62 and 1 at 2.64 Å) and 3 Cl (1 at 2.96 and 2 at 3.01 Å)", "Ta": "6 O (5 at 1.92 to 2.01 and 1 at 2.37 Å) [TaO₆ octahedron, uneven bonds, angles 71 to 110°]", "O1": "2 Ta at 1.92 Å (180° apart)", "O2": "2 Ta at 1.94 and 2.37 Å (109° apart) and 2 Ac at 2.62 Å", "O3": "1 Ta at 1.95 Å and 3 Ac at 2.60 Å", "O4": "2 Ta at 2.01 Å (168° apart) and 1 Ac at 2.64 Å", "Cl": "3 Ac (1 at 2.96 and 2 at 3.01 Å)"}, "shortest_distances_of_other_pairs_Å": {"Ac–Ta": 3.46, "Ta–Ta": 3.51}, "lowest_mixture_of_other_formulas": [{"formula": "Ac3TaO4Cl6", "space_group": "P6_3/m", "share_of_atoms": 0.359, "formation_energy_eV_per_atom": -3.178, "structure_is_by_analogy": true}, {"formula": "AcTa3O9", "space_group": "P2_1/m", "share_of_atoms": 0.333, "formation_energy_eV_per_atom": -3.317, "structure_is_by_analogy": true}, {"formula": "AcTaO4", "space_group": "Cmc2_1", "share_of_atoms": 0.308, "formation_energy_eV_per_atom": -3.532, "structure_is_by_analogy": true}], "energy_above_that_mixture_meV_per_atom": 23}, "notes_on_the_results": {"notes": ["Through its 6 O and 3 Cl, Ac shares faces with 2 Ac and 2 Ta, edges with 4 Ac, and corners with 3 Ta. Through its 6 O, Ta shares faces with 2 Ac, an edge with 1 Ta, and corners with 3 Ac and 3 Ta (Ta–O–Ta 168 to 180°).", "The relaxed crystal is itself among the listed phases, one built by analogy with a form of Pr₂Ta₂O₇Cl₂.", "No moments survive from a start with parallel spins.", "The band gap is indirect, from a point near k = (0.07, 0.49, −0.04) to the zone-boundary point k = (1, 0, −0.5). The least direct gap lies at the zone-boundary point k = (1, 0, 0). Here k is in the reciprocal axes of the conventional cell."]}, "run_times": {"relaxation_and_ground_state": ["The learned potential PET-MAD, first guess at the structure, which DFT may not use (13 atoms): 11 s on 4 vCPUs (AMD EPYC).", "r²SCAN single point, 3 runs (13 atoms): from 12 s (36 k-points) to 42 s (200 k-points) on 4 vCPUs (Intel Xeon), summing to 96 s.", "r²SCAN relaxation (13 atoms, 48 k-points, 9 steps): 2.0 min on 4 vCPUs (Intel Xeon).", "r²SCAN single point with band energies (13 atoms, 48 k-points, bands at 93 k-points): 6 s on 16 vCPUs (AMD EPYC).", "r²SCAN single point with band energies (13 atoms, 48 k-points, bands at 36 k-points): 23 s on 4 vCPUs (Intel Xeon).", "r²SCAN+SOC single point with band energies (13 atoms, 36 k-points, bands at 12 k-points): 44 s on 16 vCPUs (Intel Xeon).", "Together these used 30 vCPU-minutes."]}}